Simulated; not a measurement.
{"formula": "CaS", "space_group": "Fm-3m", "property": "infrared spectrum", "method": {"name": "r²SCAN, from the harmonic vibrations at Γ and the Born charges", "program": "dft", "known_error": "In our tests of r²SCAN on 200 measured infrared and Raman lines of 41 crystals, half of the frequencies were within 1.6% and nine in ten within 7%, soft ones worst, but no intensity was compared with a measurement."}, "notes": ["By symmetry, the optical modes are T1u, seen in infrared spectra alone.", "The lines are at their harmonic, transverse frequencies. Stability away from Γ wasn't calculated. Intensities are areas, averaged over directions and for a mole of the formula as it's written. A relative one has the largest as 100. Only the main shares of the kinetic energy are given.", "The remaining notes are on the crystal's structure and ground state.", "The gap in r²SCAN is typically 20 to 30% too narrow, by our tests."], "structure": {"cell": {"a": 5.696}, "sites": [["Ca", "4a", 0, 0, 0], ["S", "4b", 0.5, 0.5, 0.5]], "relaxed_in": "r²SCAN", "starting_structure": "a measured one from the Crystallography Open Database"}, "values": {"infrared_active_lines": 1, "strongest_line_cm-1": 228, "its_intensity_km_per_mol": 889, "total_intensity_km_per_mol": 889, "highest_polar_longitudinal_frequency_cm-1": 350, "lines": [{"frequency_cm-1": 228, "symmetry": "T1u", "relative_intensity": 100, "raman_active": false, "kinetic_energy": "S 56%, Ca 44%"}]}, "measured": ["The measured highest infrared-active phonon that isn't an LO mode is 229 cm⁻¹, at 300 K, by infrared reflectivity, on a single crystal (quoted by Chmeruk and Núñez-Valdez, arXiv:2212.11645, 2022).", "A measured frequency includes anharmonicity, which a harmonic one leaves out, and a mode that the measurement doesn't see can lie higher.", "Measured: zone-centre LO phonon 342 cm⁻¹."], "ground_state": {"method": "r²SCAN", "program": "dft", "energy_above_hull_meV_per_atom": 0, "magnetic_order": "none"}, "notes_on_the_results": {"notes": ["The measured lines, matched by symmetry and order, are as quoted by Chmeruk and Núñez-Valdez (arXiv:2212.11645).", "The Born charges, as means over directions and each element's atoms, are 2.33 for Ca and −2.33 for S. A flat surface's strongest phonon polariton, at which the permittivity is −1, lies at 332 cm⁻¹."]}, "run_times": {"this_property": ["r²SCAN DFPT Γ-point phonons, permittivity and Born charges with their ground state (2 atoms, 6×6×6 k-mesh, 6×6×6 k-mesh for the field's response in a reduced basis): 20 s on 4 vCPUs (Intel Xeon)."]}}